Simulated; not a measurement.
{"material": "amorphous SiO₂/largely crystalline HfO₂ with an oxide layer of 50% Gd and 50% Tm", "family": "dipole layers between amorphous silica and largely crystalline hafnia", "design": {"dopant": "Tm", "codopant": "Gd", "share": 50}, "added_cations_1e14_per_cm2": {"Gd": 3.63, "Tm": 3.63}, "method": "Learned potentials made this structure. NEP89 quenched the two films, and PET-MAD relaxed them, and then, with every mass set to 25 u, melted the middle of the stack at 5000 K, held it at 3200 K for 4.5 ps, cooled it to 1400 K in 9 ps and then to 100 K, and relaxed it. r²SCAN in VASP at 420 eV (PAW, Γ point, dipole correction) then relaxed it for up to 12 steps, towards 0.12 eV/Å. Atoms tagged 0 stayed where the potentials put them, and those tagged 2 moved as one body. A threshold shift is the vacuum step of a blank, which is the same stack with a layer of HfO₂, less this stack's. The learned potential is poor for open 4f shells, so it melted Y in place of Gd, and only the DFT relaxation tells the two apart. There Gd is trivalent, with its 4f electrons held in the core, so their levels are left out of the gap. The learned potential is poor for open 4f shells, so it melted Lu in place of Tm, and only the DFT relaxation tells the two apart. There Tm is trivalent, with its 4f electrons held in the core, so their levels are left out of the gap. Our DFT code has no PAW file of Eu, Gd or Yb with 4f in the core, so VASP calculated these cells. The undoped ones are our DFT code's.", "check_against_measurements": "This method missed its check: for six elements, differences between mean shifts were 0.32 V off, where 0.25 was allowed and predicting no change gives 0.44. That supports a large change's direction, and not its size. The other quantities are unchecked. Measured with Gd alone, in other stacks: about −0.35 V from a cap of unknown dose, though +0.11 V without the gate's silicon overlayer (Caraveo-Frescas et al., Applied Physics Letters, 2012). No measured shift was compared for Tm.", "limits": "There is no silicon channel, gate metal or fixed charge, and the layer was put at the interface by hand. The potentials have no explicit long-range electrostatics. PET-MAD's energies favour large dipoles more than r²SCAN's do, so it probably exaggerates differences between layers. The slab's free faces can set its gap. The melt's height is fixed by an assumed volume for each oxide, which the added thickness mostly repeats.", "note": "This is one small glass. Its step scatters from glass to glass by 0.6 to 1.2 V, depending on the layer, so only the mean of many is a prediction. A state's shares are of its weight inside VASP's PAW spheres, and another division would give other shares.", "caution": "Some of these results are doubtful; see the notes after them.", "zero_of_the_shifts": "The blank only adds HfO₂ to HfO₂, which should shift nothing, yet its vacuum step lies 0.26 ± 0.05 V from that of the stack with no layer, for an unknown cause. So the zero of these shifts is unsure by about that much, and those from the blank were mostly more negative than the measured ones.", "threshold_shift_of_all_cells_V": {"mean": -0.281, "standard_error": 0.082, "cells": 128, "mean_from_the_stack_with_no_layer": -0.016}, "r2SCAN": {"vacuum_step_hafnia_less_silica_eV": -0.734, "slab_gap_eV": 4.28, "highest_filled_state_shares": {"O": 0.94, "Si": 0.0, "Hf": 0.05, "Tm": 0.0, "Gd": 0.0}, "lowest_empty_state_shares": {"O": 0.15, "Si": 0.0, "Hf": 0.83, "Tm": 0.0, "Gd": 0.02}, "threshold_shift_V": -0.32, "largest_force_left_eV_per_angstrom": 0.104, "dopants": {"Gd": {"effective_coordination_number": 4.53, "oxygen_bond_angstrom": 2.261, "share_of_its_oxygens_on_Si": 0.31, "share_of_its_oxygens_on_Hf": 0.75}, "Tm": {"effective_coordination_number": 5.22, "oxygen_bond_angstrom": 2.207, "share_of_its_oxygens_on_Si": 0.45, "share_of_its_oxygens_on_Hf": 0.7}}, "Si_O_Si_bridges": 41, "oxygens_on_one_Si": 14, "O_O_bonds": 0}, "structure_from_the_learned_potentials": {"cell_angstrom": [10.5, 10.5, 29.0], "elements": "O Si O O O Si Si Si Si O O Si O O Si O O Si O O O Si O O O O O Si Si Si O O O O O Si O Si O Si O O O Si Si O O O Si Si O O Si O Si O O O O O O Si O O Si O O O O O O Si Hf O O Hf O Hf O Hf O O Hf O Hf O O O O O Hf Hf Hf O O Hf O O O Hf O Hf O Hf O O O O Hf Hf Hf Hf O Hf O O O Hf O O O O O Hf O Hf O O O O Hf O O O O Hf O O O O O Hf O O Tm O Tm O Gd O O O O Gd Tm Gd O Gd O O O Tm O O", "tags": "00010110100001111010110111100011010001011100000110011110100001100101011122221121112222111111222122112222111122111222211221212211111221112122221111111111111111111111", "positions_angstrom": [[9.705, 2.914, 5.235], [5.353, 4.503, 6.646], [2.316, 9.972, 5.76], [6.931, 3.205, 10.368], [0.91, 6.389, 7.576], [10.039, 9.765, 14.045], [7.377, 10.344, 10.005], [0.956, 6.766, 5.977], [5.59, 6.737, 11.135], [6.154, 0.969, 7.842], [7.594, 1.298, 5.673], [10.492, 2.656, 8.386], [0.578, 3.699, 7.29], [7.903, 9.373, 8.827], [8.469, 2.587, 10.534], [1.666, 7.429, 9.94], [2.314, 10.472, 10.345], [9.18, 1.547, 6.012], [5.764, 10.208, 9.93], [6.654, 5.392, 6.267], [1.765, 6.182, 12.399], [4.603, 10.168, 13.789], [1.204, 1.643, 8.764], [7.084, 5.48, 15.471], [8.598, 10.397, 14.417], [7.99, 9.742, 11.406], [10.03, 5.936, 15.517], [7.882, 5.614, 7.272], [3.874, 9.891, 6.297], [2.011, 6.292, 8.762], [4.177, 10.455, 12.229], [5.586, 5.148, 10.675], [5.508, 2.968, 6.129], [4.005, 7.06, 11.245], [10.183, 0.298, 5.662], [0.75, 9.684, 6.226], [4.953, 0.424, 5.594], [7.86, 7.845, 9.318], [9.308, 1.839, 7.61], [2.476, 6.501, 11.037], [10.37, 10.046, 10.268], [8.853, 2.459, 12.057], [0.666, 5.363, 5.153], [6.073, 1.426, 6.276], [3.725, 6.947, 6.459], [9.153, 5.271, 6.428], [5.13, 4.514, 8.267], [2.438, 5.2, 9.916], [10.466, 4.389, 15.713], [10.303, 4.247, 5.969], [4.221, 5.457, 6.002], [9.743, 3.24, 9.704], [1.063, 0.047, 9.271], [10.075, 8.756, 12.663], [6.318, 4.349, 9.416], [3.804, 10.355, 7.861], [2.935, 2.183, 12.112], [2.442, 7.147, 5.523], [4.506, 8.368, 6.222], [0.769, 9.697, 7.859], [0.193, 8.203, 5.76], [9.47, 9.046, 11.177], [6.421, 7.463, 9.962], [7.91, 7.113, 7.923], [4.909, 0.551, 8.81], [6.385, 6.859, 12.509], [7.689, 4.542, 8.493], [4.21, 1.589, 9.876], [3.37, 6.848, 8.055], [6.039, 0.292, 14.23], [9.102, 7.653, 10.37], [3.375, 0.919, 11.157], [0.813, 6.545, 23.408], [0.805, 2.543, 21.84], [0.813, 5.068, 22.024], [4.311, 1.291, 23.42], [2.584, 4.7, 17.729], [10.026, 0.154, 18.461], [2.563, 5.395, 23.84], [1.01, 4.795, 19.058], [3.028, 8.153, 18.183], [8.148, 9.461, 17.814], [6.06, 3.954, 22.314], [6.063, 0.143, 23.847], [0.809, 1.288, 23.42], [7.809, 10.322, 22.026], [9.975, 1.024, 16.716], [5.012, 4.096, 17.02], [4.679, 8.58, 14.198], [1.389, 4.211, 14.956], [4.217, 3.998, 18.964], [6.02, 6.858, 14.469], [7.812, 6.544, 23.411], [4.308, 7.792, 21.833], [0.811, 10.323, 22.019], [8.765, 2.543, 16.939], [2.56, 2.585, 23.794], [7.806, 2.545, 21.834], [4.926, 6.748, 16.343], [7.098, 9.957, 15.94], [6.064, 7.834, 23.788], [7.81, 1.293, 23.418], [4.312, 10.319, 22.031], [2.561, 3.953, 22.318], [9.695, 4.077, 20.14], [0.409, 8.953, 17.824], [3.665, 3.112, 14.929], [7.446, 8.073, 15.481], [6.061, 9.206, 22.316], [9.56, 9.209, 22.304], [6.454, 5.589, 17.292], [3.417, 5.04, 15.765], [10.464, 3.956, 17.312], [4.312, 6.539, 23.415], [2.555, 7.837, 23.785], [9.554, 2.589, 23.796], [7.807, 7.794, 21.825], [1.14, 8.032, 19.476], [1.043, 1.07, 19.165], [9.562, 5.4, 23.838], [4.31, 5.068, 22.025], [5.082, 5.968, 18.992], [9.562, 7.84, 23.775], [4.104, 7.533, 19.709], [4.308, 2.541, 21.835], [2.56, 9.205, 22.31], [2.346, 6.406, 19.961], [5.291, 10.007, 16.737], [2.54, 3.657, 20.13], [5.901, 8.784, 20.06], [7.748, 8.369, 19.511], [9.562, 0.145, 23.836], [6.061, 5.393, 23.839], [9.612, 9.078, 20.115], [2.634, 9.304, 20.281], [7.918, 3.256, 19.796], [2.556, 0.143, 23.839], [4.125, 2.019, 18.455], [7.811, 5.072, 22.023], [0.813, 7.794, 21.822], [6.058, 2.586, 23.789], [9.559, 3.956, 22.319], [5.991, 3.742, 20.166], [7.782, 6.85, 18.3], [9.445, 7.612, 16.807], [8.14, 1.203, 9.795], [3.659, 8.518, 16.224], [2.416, 6.836, 15.467], [4.627, 3.81, 12.708], [7.666, 4.016, 17.954], [10.484, 8.616, 15.112], [6.186, 2.926, 13.481], [7.174, 1.656, 16.148], [1.95, 1.978, 14.1], [0.872, 6.892, 14.132], [2.876, 1.215, 20.046], [4.499, 5.491, 14.064], [4.894, 1.794, 16.244], [3.457, 0.338, 14.808], [8.516, 1.633, 18.875], [9.349, 3.325, 15.109], [7.915, 1.958, 13.82], [0.568, 0.448, 13.785], [0.095, 6.5, 18.592]]}, "structure_after_r2SCAN": {"cell_angstrom": [10.5, 10.5, 29.0], "elements": "O Si O O O Si Si Si Si O O Si O O Si O O Si O O O Si O O O O O Si Si Si O O O O O Si O Si O Si O O O Si Si O O O Si Si O O Si O Si O O O O O O Si O O Si O O O O O O Si Hf O O Hf O Hf O Hf O O Hf O Hf O O O O O Hf Hf Hf O O Hf O O O Hf O Hf O Hf O O O O Hf Hf Hf Hf O Hf O O O Hf O O O O O Hf O Hf O O O O Hf O O O O Hf O O O O O Hf O O Tm O Tm O Gd O O O O Gd Tm Gd O Gd O O O Tm O O", "tags": "00010110100001111010110111100011010001011100000110011110100001100101011122221121112222111111222122112222111122111222211221212211111221112122221111111111111111111111", "positions_angstrom": [[9.705, 2.914, 5.235], [5.353, 4.503, 6.646], [2.316, 9.972, 5.76], [6.906, 3.177, 10.336], [0.91, 6.389, 7.576], [9.858, 9.757, 14.024], [7.378, 10.373, 9.99], [0.956, 6.766, 5.977], [5.569, 6.766, 11.102], [6.154, 0.969, 7.842], [7.594, 1.298, 5.673], [10.492, 2.656, 8.386], [0.578, 3.699, 7.29], [7.876, 9.398, 8.8], [8.461, 2.611, 10.528], [1.645, 7.416, 9.94], [2.307, 10.439, 10.27], [9.18, 1.547, 6.012], [5.765, 10.256, 9.948], [6.654, 5.392, 6.267], [1.729, 6.118, 12.379], [4.436, 10.237, 13.678], [1.204, 1.643, 8.764], [6.843, 5.573, 15.401], [8.405, 10.382, 14.331], [7.975, 9.753, 11.386], [9.718, 5.972, 15.396], [7.882, 5.614, 7.272], [3.874, 9.891, 6.297], [2.011, 6.292, 8.762], [4.112, 10.538, 12.111], [5.632, 5.178, 10.656], [5.508, 2.968, 6.129], [3.973, 7.018, 11.21], [10.183, 0.298, 5.662], [0.75, 9.684, 6.226], [4.953, 0.424, 5.594], [7.816, 7.869, 9.295], [9.308, 1.839, 7.61], [2.443, 6.472, 11.032], [10.355, 10.037, 10.263], [8.786, 2.531, 12.07], [0.666, 5.363, 5.153], [6.073, 1.426, 6.276], [3.725, 6.947, 6.459], [9.153, 5.271, 6.428], [5.13, 4.514, 8.267], [2.417, 5.178, 9.895], [10.178, 4.435, 15.572], [10.303, 4.247, 5.969], [4.221, 5.457, 6.002], [9.742, 3.257, 9.7], [1.037, 0.04, 9.253], [10.004, 8.712, 12.642], [6.316, 4.347, 9.409], [3.804, 10.355, 7.861], [2.742, 2.223, 11.952], [2.442, 7.147, 5.523], [4.506, 8.368, 6.222], [0.769, 9.697, 7.859], [0.193, 8.203, 5.76], [9.441, 9.036, 11.151], [6.363, 7.516, 9.918], [7.91, 7.113, 7.923], [4.909, 0.551, 8.81], [6.333, 6.934, 12.484], [7.689, 4.542, 8.493], [4.174, 1.627, 9.808], [3.37, 6.848, 8.055], [5.878, 0.335, 14.125], [9.056, 7.653, 10.344], [3.292, 0.972, 11.057], [0.45, 6.554, 23.217], [0.441, 2.552, 21.649], [0.449, 5.077, 21.833], [3.948, 1.3, 23.23], [2.277, 4.771, 17.557], [9.713, 0.185, 18.364], [2.199, 5.404, 23.649], [0.71, 4.825, 18.897], [2.737, 8.179, 18.005], [7.826, 9.53, 17.736], [5.697, 3.963, 22.123], [5.699, 0.152, 23.656], [0.446, 1.297, 23.229], [7.445, 10.331, 21.835], [9.663, 1.019, 16.613], [4.704, 4.181, 16.849], [4.464, 8.648, 14.071], [1.094, 4.341, 14.789], [3.881, 4.043, 18.777], [5.812, 6.956, 14.407], [7.448, 6.553, 23.22], [3.944, 7.801, 21.642], [0.448, 10.332, 21.828], [8.53, 2.584, 16.844], [2.196, 2.594, 23.604], [7.443, 2.553, 21.644], [4.674, 6.849, 16.234], [6.875, 10.025, 15.888], [5.7, 7.843, 23.597], [7.447, 1.302, 23.228], [3.948, 10.328, 21.841], [2.198, 3.962, 22.128], [9.339, 4.124, 19.973], [0.065, 8.979, 17.734], [3.368, 3.263, 14.722], [7.21, 8.151, 15.421], [5.697, 9.215, 22.125], [9.197, 9.218, 22.114], [6.149, 5.638, 17.187], [3.154, 5.148, 15.625], [10.198, 3.987, 17.166], [3.948, 6.548, 23.224], [2.191, 7.846, 23.595], [9.19, 2.598, 23.606], [7.443, 7.803, 21.635], [0.777, 8.029, 19.347], [0.754, 1.104, 18.994], [9.199, 5.408, 23.647], [3.947, 5.077, 21.834], [4.74, 5.99, 18.843], [9.198, 7.848, 23.585], [3.757, 7.551, 19.541], [3.944, 2.549, 21.644], [2.196, 9.214, 22.12], [2.002, 6.422, 19.786], [5.044, 10.076, 16.578], [2.213, 3.691, 19.944], [5.54, 8.811, 19.908], [7.393, 8.416, 19.385], [9.199, 0.154, 23.645], [5.698, 5.402, 23.648], [9.262, 9.1, 19.979], [2.28, 9.275, 20.106], [7.568, 3.305, 19.633], [2.193, 0.151, 23.648], [3.83, 2.092, 18.238], [7.447, 5.08, 21.832], [0.45, 7.802, 21.631], [5.694, 2.594, 23.599], [9.196, 3.965, 22.128], [5.632, 3.762, 19.993], [7.443, 6.906, 18.191], [9.137, 7.612, 16.711], [8.176, 1.213, 9.798], [3.375, 8.61, 16.073], [2.173, 6.911, 15.308], [4.422, 3.89, 12.64], [7.351, 4.038, 17.794], [10.26, 8.6, 15.079], [5.922, 2.954, 13.569], [6.974, 1.696, 16.017], [1.645, 2.105, 13.891], [0.606, 6.88, 13.989], [2.631, 1.211, 19.848], [4.323, 5.588, 13.981], [4.686, 1.921, 15.987], [3.272, 0.474, 14.616], [8.251, 1.694, 18.759], [9.104, 3.329, 14.986], [7.674, 1.93, 13.744], [0.396, 0.421, 13.733], [-0.242, 6.51, 18.445]]}, "notes_on_the_results": {"known_limit": "Where our DFT code holds a lanthanide's 4f shell in the core, it uses pslibrary's PAW files with an added f projector. That projector was set by agreement with VASP, so a repeat in VASP isn't wholly independent. "}, "run_times": ["melt and quench of 2 cells with the learned potential PET-MAD, 64 runs (164 atoms): 3,252 to 5,712 s each on 4 vCPUs (AMD EPYC, Intel Xeon).", "r²SCAN relaxation in VASP, 128 runs (164 atoms): 1,380 to 11,804 s each on 16 vCPUs (AMD EPYC, Intel Xeon).", "HSE06 single point in VASP, 4 runs (164 atoms): 1,364 to 2,276 s each on 16 vCPUs (AMD EPYC)."]}